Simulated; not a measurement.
{"title": "On HfF₄(100) with one added HfF₄ unit, one Hf atom takes 1 py", "sort": "ligand addition", "process": "A model of a step in thermal atomic layer etching. Materials and reagents are varied systematically, so this pair needn't be a known or workable etch.", "surface": "HfF₄(100) with one added HfF₄ unit. The reacting atom is the added Hf. As prepared it has 6 F as neighbours, of which 2 F are terminal. But the starting surface here is a rebuilt form that a search found, 0.09 eV below the prepared one in r²SCAN+rVV10, in which the Hf atom has 6 F as neighbours.", "notation": "Each energy is that of its equation's right side less the left, so it's negative where energy is released. What isn't in square brackets is a gas. py is pyridine.", "series": [{"series": "On fluorides and fluorinated surfaces, a metal atom takes 1 py", "what_changes": "the surface", "here": "HfF₄(100) with one added HfF₄ unit"}, {"series": "On surfaces of HfF₄, a metal atom takes 1 py", "what_changes": "the face or the site", "here": "HfF₄(100) with one added HfF₄ unit"}, {"series": "On HfF₄(100) with one added HfF₄ unit, one Hf atom takes 1 of a neutral base", "what_changes": "the ligand", "here": "py"}, {"series": "On HfF₄(100) with one added HfF₄ unit, one Hf atom takes one py after another", "what_changes": "their number", "here": 1}], "method": {"slab": "The slab was cut from the crystal, at r²SCAN+rVV10's lattice, as a stoichiometric and nonpolar one whose ending the learned potential PET-MAD chose. Both its sides were relaxed in r²SCAN+rVV10 before its lowest atoms were held. One formula unit was then put on top, in the lowest place that the potential found, as a model of a rough surface. A search with that potential then led to a lower form of its top, which DFT confirmed and relaxed. For this record DFT relaxed all but the 54 held atoms of the slab's 165 (Hf₃₃F₁₃₂), in a periodic cell of 12.51 by 12.51 Å at 104° (1.52 nm²) that is 35 Å high.", "dft": "Plane-wave PAW DFT in our DFT code, with a cutoff of 570 eV (around which the plane waves fade out), the Γ point alone, Gaussian smearing of 0.02 eV and a dipole correction. Each gas is one molecule in a box, at the same cutoff. Structures were converged on r²SCAN+rVV10's own forces, to 0.03 eV/Å unless a doubt says otherwise, by our optimiser, in which a learned potential only chooses the next point. Each energy is then a single point with a search for lower electronic states, magnetic ones included. The values in HSE06-D3(BJ), rev-vdW-DF2, RPBE and ωB97M-V are such single points on r²SCAN+rVV10's structures, and not those methods' own minima or saddles. RPBE has no dispersion term, so can put a state that dispersion binds, as it does a large adsorbed molecule, far too high.", "search": "Each changed surface was searched with the potential PET-MAD-S 1.6, learned from r²SCAN without spin, with D3(BJ) added, in 144 to 480 relaxations from random starts, short hot dynamics, ligands placed anew and hops of anions. Only forms in which every ligand is whole and bonded to the reacting atom, and no other metal atom has moved by over 1.6 Å, were counted. Those counts include a deeper search, from new starts and with more moves of anions, for the surface without its Hf atom and 4 F. The vacancy was also searched without the limit on moves, which gained 0.1 eV at most. More starts were then made from these states' forms and their relatives' (with other ligands, or more or fewer, on this slab or a like one), and most were first relaxed and ranked with a second learned potential. Such a start led DFT to the given form of [the starting surface]. This record's counts and times leave out that ranking, and the starts that weren't kept. Molecules' shapes and spins were searched with the learned potential OrbMol-v2. DFT relaxed the lowest one or few of each, and its own lowest is given. A lower form may exist.", "crystal": "The bulk crystal is HfF₄ in the space group C2/c, relaxed in r²SCAN+rVV10, with a 3×3×4 mesh of k-points."}, "known_errors": ["This sort of step hasn't been checked against measurements on surfaces.", "A search with twice the effort and another seed led DFT to a form of one of the changed surfaces over 0.1 eV lower in 11 of 46 repeated cases (by up to 1.33 eV). Those repeats were made without any deeper search. On halides, slabs with 1.5 to 2.1 times the atoms changed 12 cases' energies by 0.076 eV on average (2.1% of their mean size), and by at most 0.22. VASP, on the same structures and where it found the same total moments, changed 26 cases' energies by 0.035 eV on average (1.3% of their mean size), and by at most 0.18. A finer k-mesh changed 24 cases' energies by 0.007 eV on average (0.2% of their mean size), and by at most 0.08.", "With two or more ligands on the atom, one search alone can miss a far lower form. ", "Molecules and crystals passed our check of the changes between like cases, against measured or tabulated enthalpies, which include the vibrations that these energies lack. r²SCAN+rVV10's mean errors, with their shares of the enthalpies' mean size, were 0.17 eV (5%) for 19 sublimations of halides, 0.10 eV (9%) for 13 gaseous dimers and adducts, 0.31 eV (33%) for 9 gas reactions that each exchange two to four F for Cl (half of it from InF₃ alone) and 0.33 eV (35%) for 4 reactions that form gaseous acetylacetonates. In the first two groups its values mostly lie above the enthalpies. On r²SCAN+rVV10's structures the four shares were 4, 8, 50 and 52% in HSE06-D3(BJ); 11, 10, 39 and 46% in rev-vdW-DF2; 43, 42, 41 and 53% in RPBE; 4, 5, 35 and 24% in ωB97M-V.", "Energies are electronic ones, extrapolated to no smearing, with no zero-point, thermal or entropy terms and no spin–orbit coupling. They hold for this slab and coverage, and the slab's size wasn't varied for this case.", "These are differences between minima. No barrier was calculated, nor any decomposition of the ligands, and each gas is the one written molecule, though some would condense or form larger ones."], "values": [{"quantity": "energy to take up the last ligand", "definition": "[the starting surface] + pyridine → [the surface with 1 py on its Hf atom]", "eV": {"r²SCAN+rVV10": -1.74, "HSE06-D3(BJ)": -1.78, "rev-vdW-DF2": -1.64, "RPBE": -1.09, "ωB97M-V": -1.66}, "agreement": "The 4 methods with dispersion agree on the sign, and span 0.14 eV, or 8% of r²SCAN+rVV10's value. RPBE, without dispersion, has the same sign as r²SCAN+rVV10."}, {"quantity": "energy for the atom to leave with its ligands", "definition": "[the surface with 1 py on its Hf atom] → [the surface without its Hf atom and 4 F] + HfF₄(py)", "eV": {"r²SCAN+rVV10": 2.75, "HSE06-D3(BJ)": 2.27, "rev-vdW-DF2": 1.85, "RPBE": -0.39, "ωB97M-V": 2.74}, "agreement": "The 4 methods with dispersion agree on the sign, and span 0.90 eV, or 33% of r²SCAN+rVV10's value. RPBE, without dispersion, has the opposite sign to r²SCAN+rVV10."}, {"quantity": "energy for the atom to leave as its plain halide", "definition": "[the starting surface] → [the surface without its Hf atom and 4 F] + HfF₄", "eV": {"r²SCAN+rVV10": 2.21, "HSE06-D3(BJ)": 1.61, "rev-vdW-DF2": 1.27, "RPBE": -0.78, "ωB97M-V": 2.27}, "agreement": "The 4 methods with dispersion agree on the sign, and span 1.00 eV, or 45% of r²SCAN+rVV10's value. RPBE, without dispersion, has the opposite sign to r²SCAN+rVV10."}, {"quantity": "energy of the whole removal from this site", "definition": "[the starting surface] + pyridine → [the surface without its Hf atom and 4 F] + HfF₄(py)", "eV": {"r²SCAN+rVV10": 1.01, "HSE06-D3(BJ)": 0.49, "rev-vdW-DF2": 0.21, "RPBE": -1.48, "ωB97M-V": 1.08}, "agreement": "The 4 methods with dispersion agree on the sign, and span 0.87 eV, or 86% of r²SCAN+rVV10's value. RPBE, without dispersion, has the opposite sign to r²SCAN+rVV10."}, {"quantity": "energy of the whole removal from the bulk crystal", "definition": "[one Hf atom's share of the bulk crystal] + pyridine → HfF₄(py)", "eV": {"r²SCAN+rVV10": 1.53, "HSE06-D3(BJ)": 1.26, "rev-vdW-DF2": 0.92, "RPBE": -0.21, "ωB97M-V": 1.58}, "agreement": "The 4 methods with dispersion agree on the sign, and span 0.66 eV, or 43% of r²SCAN+rVV10's value. RPBE, without dispersion, has the opposite sign to r²SCAN+rVV10."}], "notes": ["HSE06-D3(BJ), rev-vdW-DF2 and above all RPBE put the prepared surface below the rebuilt one, which shifts their values wherever only one side is rebuilt.", "With 1 py, 1 of the surface's own F has gone to a new site, and that state's energy includes this, on which the methods can differ much."], "states": {"about": "All of these are r²SCAN+rVV10's, unless a key names another method. An atom's number is its place in the cell, and a bonded neighbour is any atom within about 1.3 times the sum of the covalent radii. A slab's gap and edges are those of the whole thin slab at its k-points, surface states and underside included, so they aren't the material's own. Where a molecule has no bound empty level, its LUMO is a state of its box. The dipole is the whole cell's, and is positive where its positive end is on top. Numbers differ from state to state. Positions are those of the reacting atom, its ligands and their bonded neighbours, or of the atoms around a vacancy, with the vacuum along +z.", "each": [{"state": "the starting surface", "formula": "Hf₃₃F₁₃₂", "other_starts_relaxed_by_dft_lie_higher_by_eV": [0.09], "bonded_neighbours_Å": {"Hf161": "F165 1.88, F150 1.98, F163 2.03, F162 2.05, F144 2.06, F164 2.07"}, "bonds_that_tie_it_to_the_surface_Å": {"Hf161": [1.98, 2.03, 2.05, 2.06, 2.07]}, "bader_charges_e": {"Hf161": 2.91}, "gap_eV": {"r²SCAN+rVV10": 5.83, "HSE06-D3(BJ)": 7.43}, "band_edges_from_the_vacuum_eV": {"r²SCAN+rVV10": {"highest_filled": -10.15, "lowest_empty": -4.32}, "HSE06-D3(BJ)": {"highest_filled": -11.32, "lowest_empty": -3.89}}, "dipole_e_Å": 0.37, "positions_Å": "F144 2.66 -0.51 17.29; F150 2.11 -2.61 18.68; Hf161 2.89 -0.89 19.29; F162 3.44 1.08 19.09; F163 0.98 -0.21 19.30; F164 4.79 -1.47 18.71; F165 3.14 -1.11 21.14"}, {"state": "the surface with 1 py on its Hf atom", "formula": "Hf₃₃C₅H₅NF₁₃₂", "other_starts_relaxed_by_dft_lie_higher_by_eV": [0.07, 0.19, 0.2], "bonded_neighbours_Å": {"Hf161": "F162 1.89, F165 1.97, F150 2.03, F163 2.03, F144 2.07, N166 2.24"}, "bonds_that_tie_it_to_the_surface_Å": {"Hf161": [1.97, 2.03, 2.03, 2.07]}, "ligands'_bonds_to_metal_atoms_Å": ["py: N166–Hf161 2.24"], "rise_from_its_starting_place_Å": 0.33, "bader_charges_e": {"Hf161": 2.86, "N166": -1.39, "sum over the ligands": 0.19}, "gap_eV": {"r²SCAN+rVV10": 4.4, "HSE06-D3(BJ)": 5.25}, "band_edges_from_the_vacuum_eV": {"r²SCAN+rVV10": {"highest_filled": -7.71, "lowest_empty": -3.31}, "HSE06-D3(BJ)": {"highest_filled": -8.14, "lowest_empty": -2.89}}, "dipole_e_Å": 1.22, "positions_Å": "F144 3.34 0.94 18.84; F150 2.05 -2.25 18.31; Hf161 2.81 -0.90 19.63; F162 2.82 -0.17 21.37; F163 0.94 -0.16 19.30; F165 4.56 -1.25 18.81; N166 3.09 -2.80 20.78; C167 1.94 -3.33 21.23; C168 1.89 -4.56 21.84; C169 3.07 -5.28 21.98; C170 4.25 -4.73 21.52; C171 4.23 -3.49 20.91; H172 1.03 -2.75 21.08; H173 0.93 -4.96 22.16; H174 3.06 -6.26 22.43; H175 5.19 -5.26 21.60; H176 5.12 -3.04 20.50"}, {"state": "pyridine", "formula": "C₅H₅N", "bader_charges_e": {"N1": -1.24}}, {"state": "the surface without its Hf atom and 4 F", "formula": "Hf₃₂F₁₂₈", "other_starts_relaxed_by_dft_lie_higher_by_eV": [0.29], "bonded_neighbours_Å": {"F144": "Hf24 1.88", "F149": "Hf32 1.87", "F160": "Hf29 1.87", "Hf24": "F144 1.88, F145 1.91, F123 2.11, F118 2.12, F132 2.16, F117 2.19, F133 2.23", "Hf25": "F143 1.87, F133 2.01, F119 2.02, F110 2.02, F124 2.04, F116 2.11", "Hf32": "F149 1.87, F111 2.06, F138 2.06, F135 2.07, F115 2.09, F140 2.13, F137 2.18", "Hf27": "8 F at 2.06 to 2.13"}, "gap_eV": {"r²SCAN+rVV10": 6.04, "HSE06-D3(BJ)": 7.61}, "dipole_e_Å": 0.0, "positions_Å": "Hf24 2.93 2.69 17.87; Hf25 -0.49 0.46 17.83; Hf27 2.47 -0.37 15.09; Hf32 2.19 -4.04 16.97; F144 3.65 1.93 19.43; F149 2.15 -3.84 18.83; F160 5.85 -2.02 18.85"}, {"state": "HfF₄(py)", "formula": "HfC₅H₅NF₄", "other_starts_relaxed_by_dft_lie_higher_by_eV": [0.0], "bonded_neighbours_Å": {"Hf1": "F4 1.90, F2 1.91, F3 1.91, F5 1.91, N6 2.40"}, "bader_charges_e": {"Hf1": 2.79, "F2": -0.72, "F3": -0.72, "F4": -0.71, "F5": -0.72, "N6": -1.35}, "homo_lumo_gap_eV": {"r²SCAN+rVV10": 4.95, "HSE06-D3(BJ)": 5.74}, "positions_Å": "Hf1 7.69 11.34 7.00; F2 6.86 12.77 6.05; F3 6.42 9.96 6.58; F4 9.35 11.23 6.07; F5 7.75 12.17 8.72; N6 8.61 9.54 8.29; C7 8.48 8.27 7.87; C8 9.09 7.21 8.51; C9 9.86 7.47 9.64; C10 9.99 8.78 10.08; C11 9.35 9.78 9.38; H12 7.86 8.12 7.00; H13 8.96 6.21 8.14; H14 10.36 6.66 10.16; H15 10.58 9.02 10.95; H16 9.41 10.82 9.69"}, {"state": "HfF₄", "formula": "HfF₄", "bonded_neighbours_Å": {"Hf1": "F5 1.89, F2 1.89, F4 1.89, F3 1.89"}, "bader_charges_e": {"Hf1": 2.78, "F5": -0.69}}]}, "run_times": ["r²SCAN+rVV10 relaxation in our DFT code, with the learned potential PET-MAD choosing the steps, 10 runs (160 to 176 atoms): 95 to 334 s each on 16 vCPUs (AMD EPYC, AMD EPYC 9755, Intel Xeon).", "r²SCAN+rVV10 single point in our DFT code, with a search for lower electronic states, 10 runs (160 to 176 atoms): 277 to 1,254 s each on 16 vCPUs (AMD EPYC, AMD EPYC 9755, Intel Xeon).", "search for low forms with the learned potential PET-MAD and D3(BJ), 5 runs (160 to 176 atoms): 3,351 to 6,063 s each on 16 vCPUs (AMD EPYC).", "search for low forms with the learned potential PET-MAD and D3(BJ) (165 atoms): 3,298 s on 32 vCPUs (AMD EPYC).", "rev-vdW-DF2 single point in our DFT code, with a search for lower electronic states, 4 runs (160 to 176 atoms): 113 to 202 s each on 16 vCPUs (AMD EPYC, AMD EPYC 9755, Intel Xeon).", "RPBE single point in our DFT code, with a search for lower electronic states, 4 runs (160 to 176 atoms): 76 to 244 s each on 16 vCPUs (AMD EPYC, AMD EPYC 9755, Intel Xeon 6975P-C).", "HSE06-D3(BJ) single point in our DFT code, with a search for lower electronic states, 2 runs (165 to 176 atoms): 26 to 37 s each on one H100.", "ωB97M-V single point in our DFT code, with a search for lower electronic states, 2 runs (165 to 176 atoms): 86 to 110 s each on one H100.", "search for a molecule's low forms with the learned potential OrbMol-v2, 3 runs (5 to 16 atoms): 16 to 45 s each on 8 vCPUs (Intel Xeon).", "r²SCAN+rVV10 relaxation of a molecule in our DFT code, with the learned potential OrbMol-v2 choosing the steps, 4 runs (5 to 16 atoms): 21 to 208 s each on 16 vCPUs (AMD EPYC).", "r²SCAN+rVV10 single point of a molecule in our DFT code, with a search for lower electronic states, 2 runs (5 to 11 atoms): 57 to 74 s each on 8 vCPUs (AMD EPYC).", "rev-vdW-DF2 single point of a molecule in our DFT code, with a search for lower electronic states, 2 runs (5 to 11 atoms): 22 to 30 s each on 8 vCPUs (AMD EPYC).", "RPBE single point of a molecule in our DFT code, with a search for lower electronic states, 2 runs (5 to 11 atoms): 11 to 16 s each on 8 vCPUs (AMD EPYC).", "HSE06-D3(BJ) single point of a molecule in our DFT code, with a search for lower electronic states (11 atoms): 37 s on 8 vCPUs (AMD EPYC).", "ωB97M-V single point of a molecule in our DFT code, with a search for lower electronic states (11 atoms): 92 s on 8 vCPUs (AMD EPYC).", "HSE06-D3(BJ) single point in our DFT code, with a search for lower electronic states, 2 runs (160 atoms): 26 to 27 s each on one H200.", "ωB97M-V single point in our DFT code, with a search for lower electronic states, 2 runs (160 atoms): 71 to 72 s each on one H200.", "r²SCAN+rVV10 single point of a molecule in our DFT code, with a search for lower electronic states, 2 runs (16 atoms): 130 to 175 s each on 16 vCPUs (AMD EPYC 9755, Intel Xeon).", "rev-vdW-DF2 single point of a molecule in our DFT code, with a search for lower electronic states (16 atoms): 71 s on 16 vCPUs (AMD EPYC 9755).", "RPBE single point of a molecule in our DFT code, with a search for lower electronic states (16 atoms): 45 s on 16 vCPUs (AMD EPYC 9755).", "HSE06-D3(BJ) single point of a molecule in our DFT code, with a search for lower electronic states (16 atoms): 81 s on 16 vCPUs (Intel Xeon).", "ωB97M-V single point of a molecule in our DFT code, with a search for lower electronic states (16 atoms): 221 s on 16 vCPUs (AMD EPYC).", "HSE06-D3(BJ) single point of a molecule in our DFT code, with a search for lower electronic states (5 atoms): 11 s on one H200.", "ωB97M-V single point of a molecule in our DFT code, with a search for lower electronic states (5 atoms): 17 s on one H100.", "r²SCAN+rVV10 single point of the bulk crystal in our DFT code, with a search for lower electronic states (30 atoms): 32 s on 16 vCPUs (AMD EPYC).", "rev-vdW-DF2 single point of the bulk crystal in our DFT code, with a search for lower electronic states (30 atoms): 13 s on 16 vCPUs (AMD EPYC).", "RPBE single point of the bulk crystal in our DFT code, with a search for lower electronic states (30 atoms): 12 s on 16 vCPUs (AMD EPYC).", "HSE06-D3(BJ) single point of the bulk crystal in our DFT code, with a search for lower electronic states (30 atoms): 26 s on one H200.", "ωB97M-V single point of the bulk crystal in our DFT code, with a search for lower electronic states (30 atoms): 43 s on one H200."]}